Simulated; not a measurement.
{"formula": "Co2O3F", "space_group": "Cmce", "property": "orbital make-up of the electronic states", "method": {"name": "r²SCAN+U (U = 2.3 eV on Co), with Löwdin's projections of the states", "program": "our DFT code", "known_error": "In our tests on eleven compounds of Cr to Ni, VASP's U, which acts on other orbitals than our DFT code's, gave the d states 1 to 9 points more of the valence edge, in one made the lowest empty state another band's, and moved the d states' centre up by up to 0.4 eV and the anion's p down by up to 0.6 in the five where those were compared, while another choice of orbitals often changes a share by 10 to 60% of itself."}, "notes": ["Our DFT code projects the states on free atoms' orbitals, made orthogonal by Löwdin's method, and our own script averages over energy, so counts and shares are approximate.", "A shell's centre is the mean energy of the middle 80% of its filled states, over all its element's atoms, and its marks are the means around their 10% and 90% points. Its count includes its share of the bonds, so a formally empty shell has one too.", "What a shell has below the lowest energy that is counted, as in the 2s bands of N, O and F, is left out, so its count can be short.", "Energies are from the valence-band top, and states are counted down to −12 eV. A shell may have gaps between its marks, so its centre is a mean and needn't be a level. Weight in a distant band can pull a mark far out, and the centre too.", "The U lowers the filled states of the shell that it acts on and raises the empty ones, so these figures depend on its size.", "The shares of the highest filled and the lowest empty state are means over any states that are degenerate with them. Those within 0.3 eV can differ, since a flatter band nearby can outweigh that state.", "The rest of the states lies in shells that aren't named, such as most elements' outer s, or in no orbital, as between the atoms. Most metals' empty p shells aren't projected on, so their neighbours' counts and shares take in part of that weight.", "The remaining notes are on the crystal's structure and ground state.", "In our tests on oxides, the gap in r²SCAN with a U missed measured ones by 0.5 eV on average, and was about as often too wide as too narrow.", "r²SCAN+U can choose the wrong magnetic order, or give one to a crystal that really has none."], "caution": "The crystal's structure or ground state is in some doubt; see the notes after the results.", "structure": {"cell": {"a": 6.055, "b": 11.972, "c": 6.461}, "sites": [["Co", "8e", 0.25, 0.1245, 0.25], ["Co", "8f", 0, 0.1256, 0.715], ["O", "8e", 0.25, 0.2707, 0.25], ["O", "8e", 0.25, 0.4784, 0.25], ["O", "8f", 0, 0.1238, 0.4299], ["F", "8f", 0, 0.1255, 0.0304]], "relaxed_in": "r²SCAN+U (U = 2.3 eV on Co)", "starting_structure": "a calculated one from the Materials Project"}, "values": {"filled_shells": {"Co 3d": {"electrons_per_atom": 6.8, "centre_eV": -5.01, "lower_mark_eV": -7.4, "upper_mark_eV": -1.9}, "O 2p": {"electrons_per_atom": 4.9, "centre_eV": -3.49, "lower_mark_eV": -6.9, "upper_mark_eV": -1.2}, "F 2p": {"electrons_per_atom": 5.7, "centre_eV": -4.41, "lower_mark_eV": -6.8, "upper_mark_eV": -2.1}}, "shares_within_0.3_eV_of_the_valence_band_top_percent": {"O 2p": 70, "Co 3d": 28, "F 2p": 1, "the rest": 1}, "shares_within_0.3_eV_of_the_conduction_band_bottom_percent": {"Co 3d": 68, "O 2p": 25, "F 2p": 2, "the rest": 5}, "shares_of_the_highest_filled_state_percent": {"O 2p": 76, "Co 3d": 22, "F 2p": 1, "the rest": 1}, "shares_of_the_lowest_empty_state_percent": {"Co 3d": 71, "O 2p": 19, "F 2p": 2, "the rest": 8}}, "ground_state": {"method": "r²SCAN+U", "program": "our DFT code", "energy_above_hull_meV_per_atom": 179, "magnetic_order": "antiferromagnetic", "kind_of_order_is_decided_in_this_method": false}, "notes_on_the_results": {"notes": ["The remaining notes are on the crystal's structure and ground state.", "Another structure of this formula, one from the Materials Project in space group C2/m, lies 9 meV per atom below the crystal.", "The electrons with a U may settle in several states, and this is the lowest that a search found in this cell."]}, "run_times": {"this_property": ["Our DFT code, r²SCAN+U single point with density of states (24 atoms, 180 k-points, 900-point k-mesh for the density of states, spin-polarised): 3.0 min on 16 vCPUs (AMD EPYC)."]}}